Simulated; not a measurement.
{"formula": "Sr2PtGa3", "space_group": "Pmm2", "property": "Bader charges", "method": {"name": "r²SCAN, with Bader's analysis of the density", "program": "our DFT code", "known_error": "In our tests on over 100 crystals, our DFT code's and VASP's mean charges of an element differed by 0.01 e in the median, and by about 0.3 e at most, in perchlorates, where our DFT code's match a calculation with all the electrons."}, "notes": ["Sites are numbered by element in the order of the structure's list, and are given only where an element's atoms differ by 0.05 e or more.", "A Bader charge is not an oxidation state: in a salt it's usually smaller, and in an alloy it also counts how the atoms share the space.", "Our own script averages the atoms' charges, and gives any maximum of the density on a bond between two like atoms of a non-metal or metalloid to those atoms.", "Electrons between the atoms, as in an electride, count as an atom's unless the density has a maximum there.", "The values leave out spin–orbit coupling."], "values": {"mean_charges_e": {"Sr": 1.4, "Pt": -1.47, "Ga": -0.44}, "charges_of_unlike_sites_e": {"Ga1": -0.43, "Ga2": -0.19, "Ga3": -0.71}, "mean_basin_volumes_Å3": {"Sr": 19.9, "Pt": 32.4, "Ga": 25.7}}, "structure": {"cell": {"a": 4.526, "b": 4.335, "c": 7.609}, "sites": [["Sr", "1a", 0, 0, 0], ["Sr", "1b", 0, 0.5, 0.4815], ["Pt", "1c", 0.5, 0, 0.3219], ["Ga", "1c", 0.5, 0, 0.6535], ["Ga", "1d", 0.5, 0.5, 0.1584], ["Ga", "1d", 0.5, 0.5, 0.819]], "relaxed_in": "r²SCAN", "starting_structure": "a calculated one from the Alexandria database"}, "ground_state": {"method": "r²SCAN", "program": "our DFT code", "energy_above_hull_meV_per_atom": 41, "magnetic_order": "none"}, "run_times": {"this_property": ["Our DFT code, r²SCAN single point with Bader charges (6 atoms, 630 k-points): 24 s on 4 vCPUs (AMD EPYC)."]}}